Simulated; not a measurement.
{"formula": "La3AlO6", "space_group": "Cmc2_1", "property": "point defect", "of": {"defect": "F on O's site", "site": ["O", "8b", 0.159, 0.0107, 0.2715]}, "method": {"name": "r²SCAN supercell at one k-point, searched from several starting structures in PBEsol, corrected for its size, and set against HSE06's band edges", "program": "VASP 6.6.1, with our DFT code for the band edges and the permittivity, and pydefect 0.10.1 for the correction", "known_error": "Twenty donors' levels were 0.15 eV from measured ones on average, but the seven deeper than 0.1 eV were 0.4 off and the worst 1.4; formation energies were 0.5 eV off for Schottky and Frenkel pairs, nearly all in halides, and a like calculation of neutral oxygen vacancies was 0.8 eV off."}, "notes": ["The remaining notes are on the crystal's structure and ground state.", "The gap in r²SCAN is typically 20 to 30% too narrow, by our tests."], "caution": "Some of these results are doubtful; see the notes after them.", "values": {"host_band_gap_eV": 5.8, "stable_charges": [1, 0], "further_charges_may_be_stable": true, "transition_levels": [{"charges": "+1/0", "above_valence_band_eV": null, "below_conduction_band_eV": null}], "formation_energy_with_fermi_level_at_valence_band_top_eV": {"+1": -3.72, "0": null}, "formation_energy_with_fermi_level_in_mid_gap_eV": -0.82, "growth_for_these_energies": {"favours_the_defect": "most", "chemical_potentials_from_elements_at_0_K_eV": {"F": -6.08, "O": -5.63}, "in_equilibrium_with": ["the phases into which the crystal would decompose, in its place", "solid La₂O₃ from the Materials Project", "solid LaAlO₃ from the Materials Project", "solid LaAl₂ from the Materials Project", "solid LaOF from the Materials Project"]}, "unpaired_electrons": {"+1": 0, "0": 1}}, "structure": {"cell": {"a": 9.367, "b": 11.782, "c": 5.637}, "sites": [["La", "4a", 0, 0.1062, 0], ["La", "8b", 0.1929, 0.3924, 0.0357], ["Al", "4a", 0, 0.307, 0.5763], ["O", "4a", 0, 0.2875, 0.2642], ["O", "4a", 0, 0.4487, 0.6876], ["O", "8b", 0.147, 0.2418, 0.726], ["O", "8b", 0.159, 0.0107, 0.2715]], "relaxed_in": "r²SCAN", "starting_structure": "a calculated one from the Materials Project"}, "ground_state": {"method": "r²SCAN", "program": "our DFT code", "energy_above_hull_meV_per_atom": 23, "magnetic_order": "none"}, "notes_on_the_results": {"notes": ["Charges from +1 to −1 were calculated, in a supercell of 80 atoms whose images lie 10.9 Å apart. There, at one mean-value k-point, away from Γ, VASP relaxed twelve defect structures with PBEsol, and then, with r²SCAN, the best at each charge that the defect held. A relaxation stops, often at its first step in the second functional, once it is predicted to gain under 4 meV more in the first or 8 meV in the second, and that gain is counted. One that runs out of steps may have up to 50 meV left. The size correction (after Kumagai and Oba) uses a static permittivity of 16.1 to 18.8 by axis. Of three sites it is on the one that is lowest at a charge of +1, by 0.14 and 0.26 eV in PBEsol. Its other charges were started only there, and on another site its levels may differ. Of the four sites that O has, only three were calculated.", "Aligned by the mean electrostatic potential, HSE06's valence-band top lies 0.68 eV below r²SCAN's, and its conduction-band bottom 0.38 eV above r²SCAN's, whose gap is 4.73 eV with the supercell's settings. Unless it is said below, a deep level stays put while those edges move, so its depth changes by that edge's shift.", "It isn't known whether the defect can turn negative.", "At a charge of +1, it has 4 La at 2.44 to 2.53 Å and 4 O at 2.77 to 2.96 Å, where O had 4 La at 2.33 to 2.41 Å and 4 O at 2.83 to 2.99 Å. At a charge of 0 the defect has the localised electron. It is shared by two La, which close from 3.54 to 3.41 Å and hold 45% and 31% of its orbital.", "These energies put the crystal 23 meV per atom above its competing phases of other formulas, which is within the functional's error, so it is taken as level with them, which narrows the chemical potentials' range or fixes them.", "The following capture's numbers are only for information, and aren't settled, since the energy of one of its two charges isn't. At a charge of 0 the defect can capture a hole from the valence-band top, which frees 4.96 eV. The atoms then move, by 2.1 amu^½ Å in mass-weighted distance, and give 0.74 eV to phonons, so the emission peaks at 4.23 eV. Of that relaxation, 0.34 eV is the correction for the cell's size, mostly for the ions' polarisation beyond it. The motion and its forces are only those within the cell. By the forces that set off that motion, the phonons' mean energy is 56 meV, and so the Huang–Rhys factor is 13. That makes the band 0.48 eV wide at half its height in the cold, and 0.54 eV at 300 K. The two states' parabolas cross 6.1 eV up, which is the classical barrier to capture without light. Any error in HSE06's gap passes into these energies.", "Much of the conduction-band bottom lies on La, whose 4f levels r²SCAN misplaces, so the defect's levels are less sure than usual. Not every starting structure settled in the search for a distortion that traps an electron at a charge of +1, so a lower state at a charge of 0 may have been missed. At a charge of −1 the extra electrons spread widely from each of the search's usual starting structures that settled in PBEsol, whose conduction band lies too low. So four distorted starting structures were relaxed again at a k-point where that band lies 0.18 eV higher. None gave a settled structure with those electrons localised in the gap. A DX centre isn't ruled out.", "At a charge of 0 the electron settles on La, whose empty 4f levels r²SCAN puts too low, so that charge's energy and levels aren't settled.", "These numbers aren't settled, and are only for information. With the Fermi level at the valence-band top, the formation energy came out at 1.25 eV at a charge of 0. A localised carrier's energy is from an orbital of the distorted cell without it, and moves with its band edge from r²SCAN to HSE06. Counted from the valence-band top, the runs put the level (+1/0) at 4.96 eV.", "F₂ and O₂ are taken as no richer than at 1000 K and 1 bar, and all else is at 0 K. With the Fermi level less than 3.72 eV above the valence-band top its energy is below zero, so it would form until it had pushed the Fermi level back.", "Only the nearest neighbours are listed, so longer bonds may be left out. HSE06 often makes so wide a gap too narrow, by a few tenths of an eV or, in the widest, by over 2 eV, so levels may lie further from one edge or both than is given, and one just inside the true gap may be missed. The edges' error also passes into the formation energies of charged states, and of those with a shallow or localised carrier."]}, "run_times": {"this_property": ["Our DFT code, r²SCAN single point (20 atoms, 32 k-points): 15 s on 4 vCPUs (AMD EPYC).", "Our DFT code, HSE06 single point (20 atoms, 16 k-points): 80 s on 16 vCPUs (AMD EPYC).", "Our DFT code, r²SCAN single point with band energies (20 atoms, 54 k-points, bands at 4 k-points): 22 s on 4 vCPUs (AMD EPYC).", "Our DFT code, r²SCAN DFPT Γ-point phonons, permittivity and Born charges with their ground state (20 atoms, 32 k-points, further k-points of its own for the field's response): 48 s on 16 vCPUs (AMD EPYC).", "pydefect, finite-size charge corrections, 18 runs: 2 to 5 s each on 4 vCPUs (AMD EPYC), summing to 48 s.", "Its runs, timed or not, include those on the perfect crystal, and any on an element, but not those behind its hull of competing phases."]}}